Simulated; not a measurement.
{"material": "amorphous SiO₂/largely crystalline HfO₂ with an oxide layer of 75% Sr and 25% In", "family": "dipole layers between amorphous silica and largely crystalline hafnia", "design": {"dopant": "Sr", "codopant": "In", "share": 25}, "added_cations_1e14_per_cm2": {"In": 1.81, "Sr": 5.44}, "method": "Learned potentials made this structure. NEP89 quenched the two films, and PET-MAD relaxed them, and then, with every mass set to 25 u, melted the middle of the stack at 5000 K, held it at 3200 K for 4.5 ps, cooled it to 1400 K in 9 ps and then to 100 K, and relaxed it. r²SCAN at 500 eV (PAW, Γ point, dipole correction) then relaxed it for up to 12 steps, towards 0.12 eV/Å. Atoms tagged 0 stayed where the potentials put them, and those tagged 2 moved as one body. The undoped stacks' and crystalline oxides' values were calculated beforehand in the DFT code, with the same PAW files. A threshold shift is the vacuum step of a blank, which is the same stack with a layer of HfO₂, less this stack's.", "check_against_measurements": "This method missed its check: for six elements, differences between mean shifts were 0.32 V off, where 0.25 was allowed and predicting no change gives 0.44. That supports a large change's direction, and not its size. The other quantities are unchecked. No measured shift was compared for In. Measured with Sr alone, in other stacks: the most negative of five caps of unknown dose (Kirsch et al., Applied Physics Letters, 2008), whose shifts were 0.25 to 0.6 V in size (Sivasubramani et al., VLSI Symposium 2007).", "limits": "There is no silicon channel, gate metal or fixed charge, and the layer was put at the interface by hand. The potentials have no explicit long-range electrostatics. PET-MAD's energies favour large dipoles more than r²SCAN's do, so it probably exaggerates differences between layers. The slab's free faces can set its gap. The melt's height is fixed by an assumed volume for each oxide, which the added thickness mostly repeats.", "note": "This is one small glass. Its step scatters from glass to glass by 0.6 to 1.2 V, depending on the layer, so only the mean of many is a prediction. A state's shares are as the DFT code divides it among the atoms, and another division would give other shares.", "zero_of_the_shifts": "The blank only adds HfO₂ to HfO₂, which should shift nothing, yet its vacuum step lies 0.26 ± 0.05 V from that of the stack with no layer, for an unknown cause. So the zero of these shifts is unsure by about that much, and those from the blank were mostly more negative than the measured ones.", "threshold_shift_of_all_cells_V": {"mean": -1.067, "standard_error": 0.08, "cells": 127, "mean_from_the_stack_with_no_layer": -0.805}, "r2SCAN": {"vacuum_step_hafnia_less_silica_eV": -2.702, "slab_gap_eV": 2.097, "highest_filled_state_shares": {"Si": 0.04, "O": 0.92, "Hf": 0.0, "In": 0.0, "Sr": 0.04}, "lowest_empty_state_shares": {"Si": 0.04, "O": 0.55, "Hf": 0.05, "In": 0.31, "Sr": 0.05}, "threshold_shift_V": 1.193, "largest_force_left_eV_per_angstrom": 0.094, "dopants": {"In": {"effective_coordination_number": 4.23, "oxygen_bond_angstrom": 2.094, "share_of_its_oxygens_on_Si": 0.44, "share_of_its_oxygens_on_Hf": 0.56}, "Sr": {"effective_coordination_number": 4.71, "oxygen_bond_angstrom": 2.518, "share_of_its_oxygens_on_Si": 0.74, "share_of_its_oxygens_on_Hf": 0.33}}, "Si_O_Si_bridges": 40, "oxygens_on_one_Si": 16, "O_O_bonds": 0}, "structure_from_the_learned_potentials": {"cell_angstrom": [10.5, 10.5, 29.0], "elements": "Si O O O O O O Si O Si O O Si O Si Si O O O O O O O Si O Si Si Si O Si O O Si O Si O O O Si Si O O O O O O Si Si O O O O O O Si Si O O O O O Si Si O O O O Si O Si O Si O Hf Hf O Hf Hf Hf O O Hf Hf O O Hf Hf O Hf O O O O O O O Hf O Hf Hf O O O Hf O O O O O O Hf O O Hf O O O Hf O O O Hf O O O Hf O Hf O O O O O O O Hf Hf O Hf Hf O O O O In O O O O Sr O O Sr Sr O Sr O O Sr In Sr", "tags": "00010101010100010110011010101001110000010110100111100011001011001011111012222121222122121121212221111221221122111111122222211221112121211221211111111111111111111", "positions_angstrom": [[4.192, 7.309, 6.227], [10.113, 2.678, 6.903], [5.676, 0.878, 5.105], [5.019, 5.908, 9.784], [7.445, 2.252, 6.611], [2.084, 5.08, 10.549], [2.158, 2.069, 6.382], [7.124, 9.529, 9.935], [2.629, 6.923, 6.0], [1.873, 1.643, 12.536], [1.363, 6.406, 8.328], [1.785, 8.046, 13.153], [7.486, 5.762, 8.562], [6.693, 7.176, 8.449], [5.198, 10.013, 5.924], [7.61, 1.996, 10.028], [8.448, 8.192, 6.361], [7.471, 5.275, 10.099], [8.458, 0.464, 13.067], [10.499, 6.681, 5.96], [5.989, 3.708, 5.238], [4.116, 3.613, 9.87], [0.248, 1.584, 12.64], [3.377, 1.341, 7.178], [0.034, 3.544, 16.112], [1.363, 6.176, 6.7], [8.968, 3.433, 15.58], [5.959, 2.256, 5.988], [6.842, 0.576, 10.348], [1.162, 3.162, 7.064], [6.44, 9.789, 6.946], [7.433, 8.853, 13.874], [1.836, 6.615, 9.894], [8.502, 2.464, 11.376], [8.837, 1.728, 7.208], [5.156, 6.067, 5.868], [8.263, 9.516, 8.764], [6.666, 4.734, 7.608], [5.213, 7.354, 9.066], [3.244, 4.938, 16.443], [4.788, 8.552, 5.321], [5.59, 4.452, 11.937], [3.061, 7.611, 10.045], [4.737, 2.256, 7.088], [6.469, 3.058, 9.781], [1.644, 3.34, 8.619], [6.424, 5.077, 6.014], [0.365, 7.534, 12.449], [9.893, 8.851, 12.764], [2.365, 0.045, 12.387], [2.414, 5.298, 15.137], [8.926, 6.031, 7.878], [8.643, 1.626, 8.816], [3.774, 10.405, 6.594], [5.566, 4.388, 10.31], [8.366, 9.372, 12.669], [4.245, 7.67, 7.825], [7.83, 5.786, 5.513], [5.636, 8.837, 9.781], [1.404, 4.589, 6.377], [4.263, 8.699, 12.336], [9.179, 1.882, 12.734], [8.938, 6.659, 6.368], [8.978, 0.225, 6.596], [2.587, 2.257, 13.812], [2.813, 1.052, 8.675], [0.615, 7.237, 10.866], [2.524, 3.575, 9.941], [2.195, 2.547, 11.216], [2.954, 9.188, 13.174], [7.781, 8.865, 11.266], [8.029, 9.513, 7.154], [6.038, 1.958, 18.244], [9.522, 1.483, 23.468], [4.274, 9.316, 22.367], [0.775, 7.877, 23.891], [6.023, 1.481, 23.468], [0.642, 3.428, 18.167], [9.522, 6.732, 23.467], [4.247, 9.551, 20.235], [2.524, 8.2, 22.074], [7.772, 9.319, 22.37], [2.523, 6.729, 23.464], [4.263, 4.408, 20.058], [0.77, 5.437, 23.834], [0.773, 4.066, 22.365], [9.353, 0.383, 19.798], [7.768, 5.439, 23.84], [2.663, 0.461, 19.691], [5.988, 7.106, 18.237], [7.774, 2.631, 23.894], [9.228, 9.758, 18.144], [6.023, 2.952, 22.079], [0.785, 9.923, 19.964], [7.774, 7.881, 23.895], [4.272, 7.878, 23.893], [7.772, 4.069, 22.368], [4.268, 6.893, 20.034], [6.55, 6.046, 16.364], [6.009, 0.511, 19.737], [7.746, 9.562, 20.248], [2.523, 2.949, 22.073], [4.271, 2.628, 23.893], [4.307, 8.344, 18.596], [7.768, 0.19, 23.843], [9.511, 0.23, 21.883], [5.956, 6.374, 14.451], [0.502, 8.59, 16.384], [0.775, 2.628, 23.892], [2.518, 0.225, 21.882], [2.464, 5.906, 19.746], [3.64, 9.474, 14.64], [0.757, 6.945, 20.062], [7.812, 3.03, 18.502], [3.81, 3.379, 16.502], [6.025, 9.606, 18.266], [8.202, 2.389, 16.53], [0.774, 9.316, 22.366], [9.522, 8.204, 22.079], [6.018, 0.229, 21.883], [0.77, 0.187, 23.835], [4.273, 4.067, 22.366], [2.52, 5.475, 21.881], [9.567, 7.207, 18.279], [7.733, 1.592, 20.001], [6.023, 6.73, 23.467], [6.017, 5.478, 21.881], [6.038, 5.662, 19.752], [4.273, 1.575, 20.066], [7.747, 6.852, 20.012], [4.273, 0.187, 23.838], [9.879, 1.996, 18.75], [6.024, 8.202, 22.079], [6.509, 4.61, 17.991], [9.511, 5.479, 21.882], [7.716, 8.266, 18.519], [9.523, 5.803, 19.806], [9.523, 2.954, 22.079], [2.523, 1.48, 23.466], [0.666, 8.439, 18.308], [4.273, 5.436, 23.837], [2.222, 4.892, 17.84], [8.211, 4.9, 15.525], [0.839, 4.339, 20.08], [5.452, 8.261, 13.944], [7.65, 7.737, 16.492], [10.193, 6.304, 13.218], [2.474, 7.459, 18.307], [7.711, 4.298, 20.254], [3.467, 9.955, 10.101], [3.013, 9.961, 18.01], [9.392, 4.524, 18.264], [0.162, 6.209, 15.598], [3.387, 4.578, 12.979], [4.469, 5.948, 16.705], [8.992, 9.754, 15.73], [8.903, 2.944, 13.953], [2.172, 2.042, 18.439], [2.958, 1.049, 15.944], [4.285, 3.035, 18.505], [7.817, 5.19, 12.584]]}, "structure_after_r2SCAN": {"cell_angstrom": [10.5, 10.5, 29.0], "elements": "Si O O O O O O Si O Si O O Si O Si Si O O O O O O O Si O Si Si Si O Si O O Si O Si O O O Si Si O O O O O O Si Si O O O O O O Si Si O O O O O Si Si O O O O Si O Si O Si O Hf Hf O Hf Hf Hf O O Hf Hf O O Hf Hf O Hf O O O O O O O Hf O Hf Hf O O O Hf O O O O O O Hf O O Hf O O O Hf O O O Hf O O O Hf O Hf O O O O O O O Hf Hf O Hf Hf O O O O In O O O O Sr O O Sr Sr O Sr O O Sr In Sr", "tags": "00010101010100010110011010101001110000010110100111100011001011001011111012222121222122121121212221111221221122111111122222211221112121211221211111111111111111111", "positions_angstrom": [[4.192, 7.309, 6.227], [10.113, 2.678, 6.903], [5.676, 0.878, 5.105], [5.04, 5.909, 9.798], [7.445, 2.252, 6.611], [2.037, 5.062, 10.552], [2.158, 2.069, 6.382], [7.1, 9.524, 9.9], [2.629, 6.923, 6.0], [1.855, 1.591, 12.469], [1.363, 6.406, 8.328], [1.767, 8.012, 13.096], [7.486, 5.762, 8.562], [6.693, 7.176, 8.449], [5.198, 10.013, 5.924], [7.581, 1.987, 9.986], [8.448, 8.192, 6.361], [7.469, 5.244, 10.082], [8.422, 0.449, 12.961], [10.499, 6.681, 5.96], [5.989, 3.708, 5.238], [4.099, 3.635, 9.927], [0.234, 1.516, 12.586], [3.377, 1.341, 7.178], [0.02, 3.484, 15.92], [1.363, 6.176, 6.7], [8.956, 3.389, 15.405], [5.959, 2.256, 5.988], [6.839, 0.564, 10.347], [1.162, 3.162, 7.064], [6.44, 9.789, 6.946], [7.411, 8.844, 13.772], [1.833, 6.588, 9.882], [8.504, 2.466, 11.292], [8.837, 1.728, 7.208], [5.156, 6.067, 5.868], [8.263, 9.516, 8.764], [6.666, 4.734, 7.608], [5.213, 7.354, 9.066], [3.232, 4.896, 16.225], [4.788, 8.552, 5.321], [5.649, 4.403, 11.916], [3.079, 7.547, 10.044], [4.737, 2.256, 7.088], [6.436, 3.036, 9.721], [1.644, 3.34, 8.619], [6.424, 5.077, 6.014], [0.346, 7.55, 12.369], [9.896, 8.882, 12.681], [2.341, -0.002, 12.318], [2.38, 5.248, 14.936], [8.926, 6.031, 7.878], [8.643, 1.626, 8.816], [3.774, 10.405, 6.594], [5.593, 4.383, 10.292], [8.355, 9.355, 12.571], [4.245, 7.67, 7.825], [7.83, 5.786, 5.513], [5.609, 8.846, 9.757], [1.404, 4.589, 6.377], [4.248, 8.686, 12.233], [9.172, 1.85, 12.62], [8.938, 6.659, 6.368], [8.978, 0.225, 6.596], [2.588, 2.194, 13.739], [2.813, 1.052, 8.675], [0.603, 7.264, 10.795], [2.51, 3.57, 9.936], [2.152, 2.522, 11.176], [2.943, 9.143, 13.09], [7.762, 8.804, 11.197], [8.029, 9.513, 7.154], [5.998, 1.862, 17.989], [9.473, 1.406, 23.212], [4.225, 9.24, 22.111], [0.726, 7.801, 23.636], [5.974, 1.405, 23.213], [0.616, 3.35, 17.929], [9.473, 6.656, 23.211], [4.203, 9.468, 19.978], [2.475, 8.123, 21.819], [7.723, 9.243, 22.115], [2.475, 6.652, 23.208], [4.221, 4.334, 19.844], [0.721, 5.36, 23.578], [0.724, 3.989, 22.11], [9.312, 0.32, 19.554], [7.719, 5.362, 23.585], [2.63, 0.388, 19.448], [5.972, 7.036, 18.018], [7.725, 2.555, 23.638], [9.186, 9.697, 17.916], [5.974, 2.875, 21.823], [0.746, 9.862, 19.736], [7.725, 7.804, 23.639], [4.224, 7.801, 23.637], [7.723, 3.992, 22.113], [4.226, 6.818, 19.774], [6.534, 5.984, 16.141], [5.965, 0.418, 19.476], [7.696, 9.49, 20.0], [2.474, 2.873, 21.818], [4.222, 2.552, 23.637], [4.26, 8.246, 18.326], [7.719, 0.113, 23.587], [9.462, 0.153, 21.628], [5.983, 6.305, 14.248], [0.488, 8.591, 16.18], [0.727, 2.551, 23.636], [2.47, 0.148, 21.626], [2.415, 5.837, 19.506], [3.649, 9.396, 14.554], [0.725, 6.883, 19.85], [7.766, 2.953, 18.275], [3.842, 3.359, 16.274], [5.974, 9.528, 17.998], [8.19, 2.322, 16.33], [0.725, 9.239, 22.11], [9.473, 8.127, 21.823], [5.969, 0.152, 21.627], [0.721, 0.11, 23.58], [4.224, 3.99, 22.11], [2.471, 5.398, 21.626], [9.557, 7.143, 18.042], [7.683, 1.511, 19.752], [5.974, 6.653, 23.212], [5.968, 5.402, 21.625], [6.003, 5.596, 19.512], [4.244, 1.5, 19.815], [7.72, 6.775, 19.769], [4.225, 0.11, 23.583], [9.858, 1.931, 18.54], [5.975, 8.126, 21.824], [6.434, 4.514, 17.777], [9.462, 5.402, 21.626], [7.692, 8.192, 18.28], [9.497, 5.738, 19.557], [9.474, 2.877, 21.823], [2.474, 1.403, 23.21], [0.647, 8.4, 18.082], [4.224, 5.359, 23.582], [2.206, 4.81, 17.614], [8.193, 4.846, 15.379], [0.798, 4.272, 19.841], [5.454, 8.201, 13.801], [7.629, 7.67, 16.274], [10.13, 6.335, 13.118], [2.42, 7.37, 18.062], [7.665, 4.222, 20.013], [3.393, 9.878, 10.007], [2.956, 9.876, 17.782], [9.353, 4.451, 18.036], [0.173, 6.178, 15.427], [3.437, 4.484, 12.842], [4.432, 5.938, 16.494], [8.977, 9.747, 15.526], [8.897, 2.935, 13.805], [2.148, 1.974, 18.206], [3.105, 1.003, 15.764], [4.268, 2.987, 18.276], [7.841, 5.184, 12.514]]}, "run_times": ["melt and quench of 2 cells with the learned potential PET-MAD, 64 runs (161 atoms): 3,834 to 8,552 s each on 4 vCPUs (AMD EPYC).", "r²SCAN relaxation, 128 runs (161 atoms): 103 to 1,333 s each on 16 vCPUs (AMD EPYC, Intel Xeon).", "HSE06 single point, 4 runs (161 atoms): 414 to 574 s each on 16 vCPUs (AMD EPYC)."]}